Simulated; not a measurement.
{"formula": "ThNi5", "space_group": "P6/mmm", "property": "pair of antisites", "of": {"defect": "Ni and Th on each other's sites", "charge": 0}, "method": {"name": "r²SCAN supercell, relaxed in a fixed cell", "program": "dft", "known_error": "It wasn't checked against measurement; in our tests larger cells changed it by up to 0.52 eV, and may change it by more where the two atoms aren't neighbours or leave their sites."}, "notes": ["Those differ slightly, which adds to the error of any difference between the runs, and can by itself fail a check.", "Two nearby atoms of unlike elements, from among Ni and Th, were exchanged in a ferromagnetic supercell of 48 atoms that repeats every 9.3 Å, and all atoms were relaxed in the fixed cell.", "An element's sites are numbered in the order in which the structure lists them.", "The values leave out spin–orbit coupling."], "caution": "The crystal's structure or ground state is in some doubt; see the notes after the results.", "values": {"energy_to_exchange_two_nearby_atoms_eV": 6.45}, "structure": {"cell": {"a": 4.905, "c": 3.951}, "sites": [["Th", "1a", 0, 0, 0], ["Ni", "2c", "1/3", "2/3", 0], ["Ni", "3g", 0.5, 0, 0.5]], "relaxed_in": "r²SCAN", "starting_structure": "a measured one from the Crystallography Open Database"}, "ground_state": {"method": "r²SCAN", "program": "dft", "energy_above_hull_meV_per_atom": 0, "magnetic_order": "ferromagnetic"}, "notes_on_the_results": {"notes": ["The cheapest pair that stays exchanged is Ni1–Th (4.86 Å), whose exchange takes 6.45 eV.", "The mean distance to the atoms that were nearest to each site goes from 2.43 to 2.54 Å with Th on Ni1's site (6 Ni) and from 3.04 to 2.97 Å with Ni on Th's site (18 Ni, which end at 2.60 to 3.20 Å). Those atoms are each site's nearest before the swap, and needn't be so afterwards.", "The exchanged atoms' moments: Ni +1.1 μB, against +0.3 on its own site. Each is counted in a sphere whose size follows the atom's shortest bond, so part of a change can come from that. It changes the crystal's net moment by −1.15 μB.", "A learned potential (PET-OMat) gave DFT its first guess, and looked for other minima only for other pairs. Ni2–Th (3.15 Å), Ni1–Th (2.83 Å) and Ni2–Th (4.68 Å) don't count, since on relaxing one of the two atoms goes back to its own site, or to another site of its element, or a like atom takes the site that it left. But the exchange of Ni2–Th (3.15 Å) then leaves another defect, with an atom of Ni 2.3 Å from the nearest Ni site. That takes only about 3.1 eV, on the relaxation's k-points and with no further check, so the crystal may disorder more easily than its swap suggests.", "The remaining notes are on the crystal's structure and ground state.", "DFT often gives a metal weak moments that the real one lacks, so this one's may not be real."]}, "run_times": {"this_property": ["The learned potential PET-OMat, relaxations of a supercell with an antisite pair, 2 runs (48 atoms, 2 defect positions): 21 to 29 s each on 16 vCPUs (Intel Xeon).", "r²SCAN relaxation in a fixed cell, 3 runs (48 atoms, 3×3×3 k-mesh, spin-polarised): from 2.5 min (5 steps) to 6.6 min (12 steps) on 16 vCPUs, summing to 12 min.", "r²SCAN relaxation in a fixed cell, 2 runs (48 atoms, 3×3×3 k-mesh, spin-polarised): 21 s (18 steps) and 21 s (16 steps) on one H100 GPU.", "r²SCAN single point, 5 runs (48 atoms, 3×3×3 k-mesh, spin-polarised): 2.9 to 28 min each on 4 vCPUs, summing to 49 min.", "r²SCAN single point, 2 runs (48 atoms, spin-polarised): 6 s (3×3×3 k-mesh) and 23 s (240 k-points) on one H100 GPU.", "r²SCAN single point (48 atoms, 3×3×3 k-mesh, spin-polarised): 1.9 min on 16 vCPUs (AMD EPYC).", "r²SCAN single point (6 atoms, 1,920 k-points, spin-polarised): 12 min on 4 vCPUs (Intel Xeon 6975P-C).", "r²SCAN single point (6 atoms, 216 k-points, spin-polarised): 7 s on 4 vCPUs (AMD EPYC 9R45).", "Together these used 8.0 vCPU-hours and 72 s of an H100.", "Its runs, timed or not, include those on the perfect crystal."]}}